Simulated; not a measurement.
{"formula": "C13H8Cu2N3O4", "space_group": "Cc", "property": "effective masses", "method": {"name": "r²SCAN+rVV10 without spin–orbit coupling or phonons, as the bare bands' conductivity masses, averaged over each edge's carriers at 300 K", "program": "The DFT code and BoltzTraP2 26.3.1"}, "notes": ["A carrier's mass is the harmonic mean over directions.", "The distance to the next band is the least at one k-point, among the states within 0.1 eV of the edge.", "The moments are held in their order, which a real crystal may have lost at 300 K. Another order, even of nearly the same energy, can halve or double a heavy mass.", "Values are capped at 50 mₑ. A heavier mass is only rough, and the interpolation's noise can make it far too light.", "Coordinates of k are in the reciprocal axes of the conventional cell.", "The remaining notes are on the crystal's structure and ground state.", "r²SCAN binds monovalent Cu in oxides too weakly against divalent Cu and the metal, by about 0.1 eV for each Cu atom in our test against measurement. So it makes Cu₂O unstable against CuO and Cu, though the real one is stable.", "Without a U, the gap in r²SCAN+rVV10 of a compound with moments on an open d shell can be several times too narrow.", "r²SCAN+rVV10 can choose the wrong magnetic order, or give one to a crystal that really has none."], "caution": "Some of these results are doubtful; see the notes after them.", "values": {"electron_mass_mₑ": "over 50", "electron_masses_by_direction_mₑ": {"along a": 24, "normal to the ab plane": "over 50", "along b": "over 50"}, "electron_density_of_states_mass_mₑ": 14, "effective_density_of_conduction_states_at_300_K_per_cm3": 1.2e+21, "conduction_bottom_at": "zone-boundary point k = (0.5, 0.5, −0.5)", "distance_to_the_next_conduction_band_of_its_spin_eV": 0.62, "hole_mass_mₑ": 7.1, "hole_masses_by_direction_mₑ": {"along a": 2.4, "normal to the ab plane": "over 50", "along b": "over 50"}, "hole_density_of_states_mass_mₑ": 8.7, "effective_density_of_valence_states_at_300_K_per_cm3": 6.4e+20, "valence_top_at": "Γ", "distance_to_the_next_valence_band_of_its_spin_eV": 0.0}, "structure": {"cell": {"a": 4.783, "b": 25.173, "c": 10.656, "beta": 95.97}, "sites": [["Cu", "4a", 0, 0.1131, 0], ["Cu", "4a", 0.0248, 0.131, 0.535], ["C", "4a", 0.046, 0.1895, 0.2112], ["C", "4a", 0.1079, 0.4353, 0.3077], ["C", "4a", 0.1103, 0.4763, 0.7248], ["C", "4a", 0.1331, 0.236, 0.2731], ["C", "4a", 0.1423, 0.3716, 0.0112], ["C", "4a", 0.3355, 0.2675, 0.225], ["C", "4a", 0.351, 0.2034, 0.0601], ["C", "4a", 0.3547, 0.4671, 0.8041], ["C", "4a", 0.4343, 0.3188, 0.2868], ["C", "4a", 0.4485, 0.2501, 0.1169], ["C", "4a", 0.4621, 0.4929, 0.3837], ["C", "4a", 0.4847, 0.026, 0.7279], ["C", "4a", 0.4878, 0.067, 0.1388], ["O", "4a", 0.1093, 0.1536, 0.7368], ["O", "4a", 0.1387, 0.3951, 0.6139], ["O", "4a", 0.2301, 0.0606, 0.0981], ["O", "4a", 0.3297, 0.33, 0.3887], ["N", "4a", 0.1516, 0.174, 0.106], ["N", "4a", 0.3432, 0.4446, 0.3847], ["N", "4a", 0.3976, 0.1276, 0.507], ["H", "4a", 0.016, 0.3961, 0.3109], ["H", "4a", 0.0405, 0.2477, 0.3571], ["H", "4a", 0.1146, 0.2276, 0.579], ["H", "4a", 0.1486, 0.0012, 0.9486], ["H", "4a", 0.2931, 0.035, 0.6684], ["H", "4a", 0.437, 0.1881, 0.9773], ["H", "4a", 0.3853, 0.3357, 0.744], ["H", "4a", 0.4602, 0.4291, 0.8044]], "relaxed_in": "r²SCAN+rVV10", "starting_structure": "a measured one from the Crystallography Open Database"}, "ground_state": {"method": "r²SCAN+rVV10", "program": "dft", "energy_above_hull_meV_per_atom": 252, "magnetic_order": "antiferromagnetic", "kind_of_order_is_decided_in_this_method": false}, "notes_on_the_results": {"notes": ["Electrons, whose edge lies at the zone-boundary point k = (0.5, 0.5, −0.5): 23.6 mₑ along a, 1400 normal to the ab plane and 3800 along b, with a harmonic mean of 69. Their density-of-states mass, with all bands and valleys, is 13.5 mₑ. At the edge's own wavevector, the next band of its spin lies 0.63 eV higher. Among the states within 0.1 eV of the edge, that vertical distance falls to about 0.62 eV.", "Holes, whose edge lies at Γ: 2.41 mₑ along a, 160 normal to the ab plane and 310 along b, with a harmonic mean of 7.08. Their density-of-states mass, with all bands and valleys, is 8.66 mₑ. At the edge's own wavevector, the next band of its spin lies 0.03 eV lower. Among the states within 0.1 eV of the edge, that vertical distance falls to zero.", "The gap of these bands, 1.32 eV, is well under HSE06's, 3.13, but HSE06 can overstate the gaps of such compounds, so either may be the nearer.", "The remaining notes are on the crystal's structure and ground state.", "The magnetic order is undecided, since the lowest states are too close to rank with confidence."], "on_the_method": {"known_error": "We have no test on magnets or on bands as narrow as its electrons' and holes', whose masses depend strongly on the functional, and whose real carriers often hop as small polarons."}}, "run_times": {"this_property": ["r²SCAN+rVV10 single point with band energies, 4 runs (60 atoms, 81 k-points, spin-polarised): from 3.4 min (bands at 55 k-points) to 9.9 min (bands at 320 k-points) on 16 vCPUs (AMD EPYC), summing to 25 min.", "BoltzTraP2, band interpolation and Boltzmann transport (60 atoms, 6 bands, 206 irreducible k-points): 3 s on 4 vCPUs (AMD EPYC).", "Together these used 6.7 vCPU-hours."]}}